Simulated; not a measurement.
{"formula": "ZrO2", "space_group": "P2_1/c", "property": "the elastic constants, and the bulk, shear and Young's moduli", "method": {"name": "small strains, starting from the crystal as relaxed in SCAN", "program": "VASP 6.6.1", "run_in": "SCAN", "as_run": ["VASP strained the relaxed crystal, in SCAN."], "by_quantity": ["bulk modulus: SCAN, Hill's mean"], "in_general": "The cell is strained slightly along each independent direction, its atoms are relaxed, and the elastic constants are read from the stresses, in the ground state's own method and magnetic order. The moduli are Hill's means for a dense polycrystal at 0 K. They say how a perfect crystal gives at first, and nothing of when it yields or breaks. Our DFT code, VASP or ABINIT gives the forces and stresses, and our own scripts fit the constants to them. Outside our DFT code they also relax the atoms, and they correct VASP's stress for its cutoff."}, "notes": ["VASP strained the relaxed crystal, in SCAN."], "caution": "Some of these results are doubtful; see the notes after them.", "structure": {"cell": {"a": 5.154, "b": 5.223, "c": 5.327, "beta": 99.42}, "sites": [["Zr", "4e", 0.2239, 0.042, 0.2901], ["O", "4e", 0.0503, 0.7428, 0.521], ["O", "4e", 0.431, 0.1666, 0.6557]], "relaxed_in": "SCAN", "starting_structure": "a measured one from the Crystallography Open Database"}, "values": {"bulk_modulus_in_GPa": 188, "shear_modulus_in_GPa": 93, "Young's_modulus_in_GPa": 239}, "notes_on_the_results": {"notes": ["Elastic constants in GPa (atoms relaxed under strains of about 1%, x along a and y in the plane of a and b): C₁₁ = 337, C₁₂ = 166, C₁₃ = 97.9, C₂₂ = 408, C₂₃ = 165, C₃₃ = 217, C₄₄ = 88.1, C₅₅ = 90.4, C₆₆ = 133, C₁₅ = 42.9, C₂₅ = −7.0, C₃₅ = 3.4, C₄₆ = −8.2.", "A polycrystal, by Hill's mean: bulk modulus 188 GPa, shear modulus 92.7 GPa, Young's modulus 239 GPa, Poisson's ratio 0.29.", "The constants are rough, as the different strains' results disagree by up to 26 GPa."], "on_the_method": {"caveats": ["The constants are rough, as the different strains' results disagree by up to 26 GPa."]}}, "run_times": {"this_calculation": ["The learned potential PET-OMat, finite-difference Hessian to precondition DFT's relaxation, 9 runs (12 atoms): 9 to 13 s each on 4 vCPUs (Intel Xeon), summing to 96 s.", "VASP, SCAN relaxation in a fixed cell for the elastic constants, 9 runs (12 atoms, 126 k-points): from 4.7 min (5 steps) to 20 min (12 steps) on 16 vCPUs, summing to 1.7 h.", "Together these used 27 vCPU-hours."]}}